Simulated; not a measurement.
{"formula": "Ag2SnTe2Se", "space_group": "Cmc2_1", "property": "point defect", "of": {"defect": "Ag on Sn's site"}, "method": {"name": "HSE06 supercell at one k-point, with the atoms held where r²SCAN+rVV10 left them after a search in PBEsol, and corrected for its size", "program": "VASP 6.6.1, with our DFT code for the band gap and the permittivities, and pydefect 0.10.1 for the correction"}, "notes": ["Where Ag has a partly filled d or f shell, its levels are less sure, since its structures and spins come from semilocal functionals, and a hybrid too can misplace such a shell.", "Each charge's spin was chosen at a k-point that splits degenerate levels, and in PBEsol unless another came close there, so a higher one may be the true one. Only the nearest neighbours are listed, so longer bonds may be left out.", "The remaining notes are on the crystal's structure and ground state.", "The ground state's two gaps alone don't show whether spin–orbit coupling has inverted the bands.", "r²SCAN+rVV10 puts Cu's and Ag's filled d levels too high, so such a compound's gap is typically 0.6 to 1.1 eV too narrow, and can close."], "caution": "Some of these results are doubtful; see the notes after them.", "values": {"host_band_gap_eV": 0.54, "stable_charges": null, "transition_levels": [{"charges": "0/-1", "above_valence_band_eV": null, "below_conduction_band_eV": null}]}, "structure": {"cell": {"a": 13.449, "b": 7.629, "c": 7.246}, "sites": [["Ag", "8b", 0.1559, 0.1683, 0], ["Sn", "4a", 0, 0.3402, 0.494], ["Te", "8b", 0.1681, 0.1746, 0.379], ["Se", "4a", 0, 0.3385, 0.8631]], "relaxed_in": "r²SCAN+rVV10", "starting_structure": "a calculated one from the Alexandria database"}, "ground_state": {"method": "r²SCAN+rVV10", "program": "our DFT code", "energy_above_hull_meV_per_atom": 58, "magnetic_order": "none"}, "notes_on_the_results": {"notes": ["Charges from +1 to −3 were calculated, in a supercell of 48 atoms whose images lie 10.5 Å apart. There, at one mean-value k-point, away from Γ, VASP relaxed 15 defect structures with PBEsol, and then, with r²SCAN+rVV10, the best at each charge that the defect held. A relaxation stops, often at its first step in the second functional, once it is predicted to gain under 4 meV more in the first or 8 meV in the second, and that gain is counted. One that runs out of steps may have up to 50 meV left. The size correction (after Kumagai and Oba) uses a static permittivity of 12.0 to 14.3 by axis, from our DFT code's perturbation theory with r²SCAN. That functional gives this crystal a direct gap of only 0.20 eV, so the permittivity is a rough one, from a coarse k-mesh that avoids the points of high symmetry.", "VASP then ran HSE06 on four of the defect's structures and on the perfect cell, with the atoms held. Those are the states that were stable in r²SCAN or might become so, with any other spin that lay lowest in PBEsol but that neither of the two could hold, and the hybrid hasn't tested any other charge. The valence-band top is the perfect cell's highest level, moved by r²SCAN's step from its k-point to the true top, and the gap of 0.5 eV is HSE06's by our DFT code. These values leave out spin–orbit coupling, which narrows the ground state's gap by 0.09 eV.", "A carrier is widely spread in the hybrid. In so small a cell its exchange with itself and the size correction then make its level too deep, so that isn't settled.", "A charge of +1 isn't counted, since its last carriers are probably the band's own, which only so small a cell holds near the defect.", "As the Fermi level rises through the gap, the defect's charge seems to go from +1 to 0, then −1. (+1/0) isn't settled, and came out 0.01 eV above the valence-band top and 0.53 eV below the conduction-band bottom. (0/−1) isn't settled, and came out 0.22 eV above the valence-band top and 0.32 eV below the conduction-band bottom.", "Counting from the valence-band top, the study from r²SCAN+rVV10's energies, in the same gap, has (0/−1) at 0.17 eV; (−1/−2) at 0.43 eV. Not all of that study's levels are settled.", "At a charge of −1, with two unpaired electrons and 46% of the atoms' spin on two Te and one Ag, it has 2 Se at 2.59 to 2.62 Å and 2 Te at 2.71 Å, where Sn had 2 Se at 2.63 to 2.67 Å and 2 Te at 2.72 Å. At a charge of 0, with one unpaired electron and 62% of the atoms' spin on two Te and one Ag, it has 2 Se at 2.58 to 2.63 Å and 2 Te at 2.70 Å, where Sn had 2 Se at 2.63 to 2.67 Å and 2 Te at 2.72 Å. At a charge of +1, it has 2 Se at 2.57 to 2.61 Å and 2 Te at 2.70 Å, where Sn had 2 Se at 2.63 to 2.67 Å and 2 Te at 2.72 Å.", "At a charge of +1, 0 and −1 a carrier has a wide orbital, which in so small a cell gains up to 0.09 eV too much by exchange with itself, so it may be bound that much less.", "The closed shell at a charge of −3 didn't come out stable, but may be, since in r²SCAN the size correction and the valence-band top's move to HSE06's come to over two thirds of its level's height."], "on_the_method": {"known_error": "This sort of defect wasn't checked systematically, but donors' levels deeper than 0.1 eV were 0.3 eV from measured ones on average, and anion vacancies' 0.5 eV."}}, "run_times": {"this_property": ["Our DFT code, r²SCAN single point, 2 runs (12 atoms): 32 s (36 k-points) and 43 s (5×5×5 k-mesh) on 4 vCPUs (Intel Xeon).", "Our DFT code, r²SCAN single point with band energies, 2 runs (12 atoms, 72 k-points): 37 s (bands at 11 k-points) and 3.5 min (bands at 76 k-points) on 4 vCPUs.", "Our DFT code, HSE06 single point with band energies, 2 runs (12 atoms, 48 k-points): 4.6 min (bands at 2 k-points) and 5.1 min (bands at 4 k-points) on 16 vCPUs (AMD EPYC).", "Our DFT code, HSE06 single point (12 atoms, 48 k-points): 3.4 min on 16 vCPUs (AMD EPYC).", "Our DFT code, r²SCAN single point with band energies (12 atoms, 64 k-points, bands at 4 k-points): 21 s on 4 vCPUs (AMD EPYC).", "Our DFT code, r²SCAN DFPT permittivity and Born charges with their ground state (12 atoms, 3×3×3 k-mesh): 3.4 min on 16 vCPUs (AMD EPYC).", "Our DFT code, r²SCAN DFPT Γ-point phonons with their ground state (12 atoms, 3×3×3 k-mesh): 40 min on 16 vCPUs (AMD EPYC).", "pydefect, finite-size charge corrections, 19 runs: 2 to 3 s each on 4 vCPUs (AMD EPYC), summing to 42 s.", "Its runs, timed or not, include those on the perfect crystal, and the semilocal search for the defect's structures."]}}